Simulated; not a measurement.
{"formula": "Co2Zn3Si", "space_group": "Fd-3m", "property": "band gap", "method": {"name": "HSE06, without phonons or spin–orbit coupling", "program": "dft", "known_error": "In our tests HSE06 closed several narrow gaps, of up to 0.3 eV, and an optical one of 0.75 eV. A zero can also be false where the real crystal has a lower symmetry."}, "notes": ["The remaining notes are on the crystal's structure and ground state.", "r²SCAN puts the magnetic metals Cr, Fe and Co too low in energy beside many of their compounds, so one that has been made can seem unstable, most of all where that element is among its competing phases.", "r²SCAN can give a metal moments that are too large, or that the real one lacks, and can choose the wrong order."], "structure": {"origin_choice": 2, "cell": {"a": 10.553}, "sites": [["Co", "32e", 0.2099, 0.2099, 0.2099], ["Zn", "48f", 0.437, 0.125, 0.125], ["Si", "16c", 0, 0, 0]], "relaxed_in": "r²SCAN", "starting_structure": "a guess, made by putting other elements into another crystal's structure, and relaxing or resizing it with learned potentials"}, "values": {"band_gap_eV": 0.0, "sizes_of_the_largest_moments_within_atomic_spheres_μB": {"Co": 1.01}}, "ground_state": {"method": "r²SCAN", "program": "dft", "energy_above_hull_meV_per_atom": 8, "band_gap_eV": 0.0, "magnetic_order": "antiferromagnetic"}, "run_times": {"this_property": ["HSE06 single point with band energies (24 atoms, 4×4×4 k-mesh, bands at 2 k-points, spin-polarised): 3.5 min on 32 vCPUs (Intel Xeon).", "HSE06 single point (24 atoms, 4×4×4 k-mesh, spin-polarised): 2.9 min on 16 vCPUs (Intel Xeon).", "Together these used 2.6 vCPU-hours."]}}